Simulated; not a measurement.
{"formula": "HfIr3Zn2", "space_group": "Cmmm", "property": "electric field gradients and quadrupole couplings", "method": {"name": "r²SCAN", "program": "dft", "known_error": "These runs use's own PAW data, which differ from the ground state's."}, "notes": ["The gradients are for atoms at rest. Vzz is the tensor's principal value of largest size. A coupling is the size of eQVzz/h, for the isotope's tabulated quadrupole moment Q (Stone, IAEA, INDC(NDS)-0833, 2021). A site's number counts its element's sites in the structure's order.", "Spin–orbit coupling is left out, which can move the gradients at and beside Hf and Ir. In our tests it moved some heavy elements' by next to nothing, and Bi's in Bi₂Se₃ by over half."], "caution": "Some of these results are doubtful; see the notes after them.", "structure": {"cell": {"a": 4.396, "b": 13.164, "c": 6.12}, "sites": [["Hf", "4i", 0, 0.1607, 0], ["Ir", "4k", 0, 0, 0.2665], ["Ir", "8n", 0, 0.3346, 0.2606], ["Zn", "2b", 0.5, 0, 0], ["Zn", "2c", 0.5, 0, 0.5], ["Zn", "4j", 0, 0.1697, 0.5]], "relaxed_in": "r²SCAN", "starting_structure": "a calculated one from the Alexandria database"}, "values": {"sites": {"Hf": {"Vzz_1e21_V_per_m2": -2.29, "asymmetry": 0.88, "isotope": "177Hf", "quadrupole_coupling_size_MHz": 186, "highest_NQR_line_MHz": 36.6}, "Ir1": {"Vzz_1e21_V_per_m2": 2.77, "asymmetry": 0.24, "Vzz_axis": "along b", "isotope": "191Ir", "quadrupole_coupling_size_MHz": 54.6, "highest_NQR_line_MHz": 27.6}, "Ir2": {"Vzz_1e21_V_per_m2": -5.55, "asymmetry": 0.44, "Vzz_axis": "towards a neighbouring Ir", "isotope": "191Ir", "quadrupole_coupling_size_MHz": 109, "highest_NQR_line_MHz": 56.5}, "Zn1": {"Vzz_1e21_V_per_m2": -1.18, "asymmetry": 0.96, "isotope": "67Zn", "quadrupole_coupling_size_MHz": 3.47, "highest_NQR_line_MHz": 0.924}, "Zn2": {"Vzz_1e21_V_per_m2": -0.88, "asymmetry": 0.12, "isotope": "67Zn", "quadrupole_coupling_size_MHz": 2.61, "highest_NQR_line_MHz": 0.779}, "Zn3": {"Vzz_1e21_V_per_m2": 0.84, "asymmetry": 0.71, "isotope": "67Zn", "quadrupole_coupling_size_MHz": 2.48, "highest_NQR_line_MHz": 0.689}}}, "ground_state": {"method": "r²SCAN", "program": "dft", "energy_above_hull_meV_per_atom": 23, "magnetic_order": "none"}, "notes_on_the_results": {"notes": ["At Ir1, a coarser mesh of k-points changes the gradient by 17%.", "At Ir2, a coarser mesh of k-points changes the gradient by 14%.", "By Löwdin's projections in the DFT code, Ir1's d orbitals hold 8.29 electrons, and dxy + dx²−y² − (dxz + dyz)/2 − dz² is +0.07, with z along the axis of Vzz; Ir2's d orbitals hold 8.24 electrons, and dxy + dx²−y² − (dxz + dyz)/2 − dz² is −0.01, with z along the axis of Vzz. These counts move charge from anions to cations, so they compare only between sites with like neighbours, and to about 0.03 electron. A positive imbalance makes Vzz more positive, but uneven p orbitals, which aren't counted, often outweigh it.", "The gradient at Ir1 and Ir2 is less sure than the known error says.", "At Hf, Zn1, Zn2 and Zn3, a coarser mesh of k-points may change the gradient by up to a quarter, or by 0.04 × 10²¹ V/m² where it is small.", "Where the asymmetry is near 1, Vzz's sign and axis say little."]}, "run_times": {"this_property": ["r²SCAN single point with electric field gradients (12 atoms, 1,050 k-points): 2.3 min on 4 vCPUs (Intel Xeon).", "r²SCAN single point with electric field gradients on a coarser k-mesh as a check (12 atoms, 480 k-points): 65 s on 4 vCPUs (Intel Xeon).", "r²SCAN single point (12 atoms, 480 k-points): 54 s on 4 vCPUs (AMD EPYC).", "Together these used 17 vCPU-minutes."]}}